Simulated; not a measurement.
{"formula": "RuTe2", "space_group": "Pnnm", "property": "point defect", "of": {"defect": "Te vacancy"}, "method": {"name": "DD-RSH-CAM supercell at one k-point, with the atoms held where r²SCAN left them after a search in PBEsol, and corrected for its size, with a higher spin's energy counted from its closed shell's by a second code", "program": "VASP 6.6.1, with our DFT code for the band gap and the permittivities, our DFT code for the step to the valence-band top, our DFT code for the energy of a higher spin against its closed shell, and pydefect 0.10.1 for the correction", "known_error": "Seven anion vacancies' levels were 0.2 eV from measured ones on average. Any check of this hybrid's levels against measurement, here or in the notes, used r²SCAN's step from the supercell's highest filled level to the valence-band top. None was repeated with the hybrid's own step, which is used here. That step is calculated in our DFT code, and is taken to be the same in VASP. None of those checks against measurement had a state whose energy was counted from its closed shell's by a second code, as one is here."}, "notes": ["Charges from +2 to −4 were calculated, in a supercell of 48 atoms whose images lie 10.7 Å apart. There, at one mean-value k-point, away from Γ, VASP relaxed 22 defect structures with PBEsol, and then, with r²SCAN, the best at each charge that the defect held. A relaxation stops, often at its first step in the second functional, once it is predicted to gain under 4 meV more in the first or 8 meV in the second, and that gain is counted. One that runs out of steps may have up to 50 meV left. The size correction (after Kumagai and Oba) uses a static permittivity of 19 to 28 by axis."], "caution": "Some of these results are doubtful; see the notes after them.", "structure": {"cell": {"a": 5.334, "b": 6.441, "c": 4.039}, "sites": [["Ru", "2a", 0, 0, 0], ["Te", "4g", 0.2196, 0.3671, 0]], "relaxed_in": "r²SCAN", "starting_structure": "a measured one from the Crystallography Open Database"}, "values": {"host_band_gap_eV": 0.95, "stable_charges": [0, -1, -2], "transition_levels": [{"charges": "0/-1", "above_valence_band_eV": null, "below_conduction_band_eV": null}, {"charges": "-1/-2", "above_valence_band_eV": 0.54, "below_conduction_band_eV": 0.41}]}, "ground_state": {"method": "r²SCAN", "program": "our DFT code", "energy_above_hull_meV_per_atom": 0, "magnetic_order": "none"}, "notes_on_the_results": {"notes": ["VASP then ran DD-RSH-CAM on five of the defect's structures and on the perfect cell, with the atoms held. Those are the states that were stable in r²SCAN or might become so, and the hybrid hasn't tested any other charge. The valence-band top is the perfect cell's highest level, moved by DD-RSH-CAM's own step from its k-point to the true top, and the gap of 1.0 eV is DD-RSH-CAM's by our DFT code. These values leave out spin–orbit coupling, which narrows the ground state's gap by 0.06 eV. The step from the perfect cell's highest filled level to the valence-band top is 0.47 eV, by two DD-RSH-CAM runs in our DFT code on r²SCAN's structures: the perfect supercell at its one k-point, and the crystal's own cell on a k-mesh. Having only one k-point shifts that level, usually downwards through the exact exchange, and counting the step from it cancels that error. DD-RSH-CAM's share of exact exchange falls from 100% at short range to 6% at long range, which is the inverse of the crystal's electronic permittivity, and is half way between at 0.4 Å. Where a band edge is made of d levels whose shell isn't full, DD-RSH-CAM's gap can be far too wide: by 1 to 3 eV in the monoxides from MnO to NiO (Liu et al., 2020, J. Phys.: Condens. Matter 32, 015502). In our tests it is 0.7 eV too wide in TiO₂, whose shell is empty, and in LiCoO₂, whose cobalt has no moment, it is 6.5 eV where HSE06 gives 4.2.", "A carrier that is widely spread in r²SCAN isn't shown to be localised in the hybrid. In so small a cell its exchange with itself and the size correction then make its level too deep, so that isn't settled. In our tests such acceptors came out 0.15 to 0.35 eV deeper than measured.", "As the Fermi level rises through the gap, the defect's charge goes from 0 to −1, then −2. (0/−1) isn't settled, and came out 0.34 eV above the valence-band top and 0.62 eV below the conduction-band bottom. (−1/−2) lies 0.54 eV above the valence-band top and 0.41 eV below the conduction-band bottom. No positive state was found to be stable in the gap (though the crossing (+2/0) lies only 0.38 eV inside the valence band).", "Counting from the valence-band top, the study from r²SCAN's energies, in HSE06's gap of 1.1 eV, has (0/−1) not settled; (−1/−2) at 0.67 eV. That puts (−1/−2) 0.41 eV below HSE06's conduction-band bottom.", "At a charge of 0, its 3 nearest Ru (at first 2.65 Å away) move about 0.1 Å outwards, and its nearest Te (at first 2.90 Å away) moves about 0.3 Å inwards. At a charge of −1, with one unpaired electron and 40% of the atoms' spin on one Ru, its 3 nearest Ru (at first 2.65 Å away) move about 0.05 Å outwards, and its nearest Te (at first 2.90 Å away) moves about 0.3 Å inwards. At a charge of −2, with two unpaired electrons and 68% of the atoms' spin on three Ru, its 3 nearest Ru (at first 2.65 Å away) move about 0.1 Å outwards, and its nearest Te (at first 2.90 Å away) moves about 0.3 Å inwards.", "Where a closed shell's last filled and first empty orbitals lay close in energy and were at least partly localised, our DFT code relaxed it in r²SCAN both without spin and as a triplet. For the charge of +2, where they lay 0.27 eV apart, the triplet puts a hole into the valence band, and so isn't counted as a state of the defect; its total energy is 0.05 eV higher than the closed shell's. With the true, wider gap the defect might hold such a triplet, so the spin at +2 is unsure in r²SCAN. For the charge of −2, where they lay 0.29 eV apart, the triplet lies 0.30 eV higher than the closed shell once the spread carriers have moved with the band edges (0.04 eV higher before). So the spin at −2 is unsure in r²SCAN. Our DFT code then ran DD-RSH-CAM on both spins, each held at its own structure in r²SCAN. The higher spin's energy is VASP's for the closed shell plus our DFT code's difference, and its atoms' spins are our DFT code's, by Hirshfeld's partition. In DD-RSH-CAM the triplet at +2 puts a carrier into a band. At the closed shell's structure instead, the triplet puts a carrier into a band. In DD-RSH-CAM the triplet at −2 is 0.09 eV lower than the closed shell, and takes its place. That is too near for DD-RSH-CAM to settle the spin. At the closed shell's structure instead, the triplet lies 0.07 eV lower than the closed shell. No state with opposed spins and no net moment was sought.", "Each charge's spin was chosen at a k-point that splits degenerate levels, and in PBEsol unless another came close there or a triplet was run as above, so a higher one may be the true one.", "The remaining notes are on the crystal's structure and ground state.", "Without spin–orbit coupling, a narrow gap in r²SCAN of a compound of Sb, Te, Hg or Tl can be too wide as well as too narrow."]}, "run_times": {"this_property": ["Our DFT code, r²SCAN DFPT permittivity and Born charges with their ground state (6 atoms, 160 k-points, further k-points of its own for the field's response): 44 s on 4 vCPUs (AMD EPYC 9R45).", "Our DFT code, RPA@r²SCAN dielectric matrix at one q-point with its ground state (6 atoms, 4 k-points, 1,246 empty bands, 150 eV screening cutoff): 36 s on 16 vCPUs (Intel Xeon).", "Our DFT code, DD-RSH-CAM single point, 2 runs (6 atoms, 128 k-points): 60 to 74 s each on 16 vCPUs (Intel Xeon).", "Our DFT code, DD-RSH-CAM's screened stand-in single point with band energies (6 atoms, 128 k-points, bands at 5 k-points): 2.0 min on 16 vCPUs (Intel Xeon).", "Our DFT code, r²SCAN single point (6 atoms, 72 k-points): 5 s on 4 vCPUs (Intel Xeon 6975P-C).", "Our DFT code, HSE06 single point with band energies (6 atoms, 128 k-points, bands at 5 k-points): 91 s on 16 vCPUs (AMD EPYC).", "Our DFT code, r²SCAN single point with band energies (6 atoms, 180 k-points, bands at 4 k-points): 10 s on 4 vCPUs (Intel Xeon Platinum 8488C).", "Our DFT code, r²SCAN DFPT Γ-point phonons, permittivity and Born charges with their ground state (6 atoms, 160 k-points, further k-points of its own for the field's response): 82 s on 4 vCPUs (AMD EPYC 9R45).", "pydefect, finite-size charge corrections, 38 runs: 2 to 3 s each on 4 vCPUs, summing to 92 s.", "Our DFT code, r²SCAN relaxation of a supercell's atoms, to compare its spins, 4 runs (47 atoms, 1 k-point): from 2.4 min (3 steps) to 14 min (spin-polarised, 10 steps) on 4 vCPUs (Intel Xeon), summing to 29 min.", "Our DFT code, DD-RSH-CAM single point of a supercell, to compare its spins, 6 runs (47 atoms, 1 k-point): from 2.4 min to 14 min (spin-polarised) on 4 vCPUs (Intel Xeon), summing to 45 min.", "Our DFT code, DD-RSH-CAM single point of the perfect supercell for the step to the valence-band top (48 atoms, 1 k-point): 42 s on 16 vCPUs (Intel Xeon).", "Our DFT code, DD-RSH-CAM single point with band edges for the step to the valence-band top (6 atoms, 120 k-points): 36 s on 16 vCPUs (Intel Xeon).", "Its runs, timed or not, include those on the perfect crystal, and the semilocal search for the defect's structures."]}}